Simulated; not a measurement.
{"material": "amorphous W₅₀Zr₅₀", "nominal_atomic_percent": {"W": 50.0, "Zr": 50.0}, "how_its_cells_were_made": "The learned potential PET-MAD-S 1.6 cooled 6 melts of about 100 atoms (starting temperature 2400 to 2700 K) at 19 to 22 K/ps, with its pressure corrected to DFT's, to 45% of their starting temperature, and then to 300 K in a few ps. VASP, in r²SCAN at one k-point, without spin, then relaxed each glass's atoms and volume at 0 K. So fast a quench leaves more disorder than a real glass has, and the composition may really crystallise or unmix.", "cell": "Number 2 of 6. One cell's values scatter about the glass's.", "atoms_in_the_cell": {"W": 50, "Zr": 50}, "structure": {"method": "A learned potential's quench, relaxed in r²SCAN by VASP.", "cubic_cell_side_angstrom": 12.544, "positions_angstrom": {"W": [[11.43, 9.48, 9.08], [8.7, 4.26, 2.74], [11.38, 1.14, 4.3], [0.82, 8.99, 11.11], [7.01, 7.62, 12.41], [1.22, 12.17, 3.27], [5.68, 0.82, 6.2], [3.67, 10.03, 10.0], [10.59, 0.74, 6.77], [4.16, 9.16, 7.61], [11.01, 3.48, 1.16], [5.1, 10.76, 5.63], [2.19, 7.75, 3.83], [7.78, 7.4, 2.49], [4.37, 0.07, 10.53], [4.22, 8.48, 12.25], [1.57, 9.44, 8.44], [0.52, 9.51, 3.15], [12.45, 1.43, 1.91], [8.53, 10.58, 2.86], [7.29, 0.79, 10.34], [1.89, 8.6, 0.98], [0.52, 1.38, 8.46], [6.62, 2.61, 2.2], [4.97, 6.44, 7.02], [3.4, 10.99, 12.44], [11.74, 8.52, 0.82], [3.69, 1.08, 2.44], [6.66, 9.2, 4.01], [7.57, 3.18, 9.38], [4.92, 5.9, 11.93], [12.45, 11.31, 7.55], [6.82, 5.1, 1.12], [12.21, 2.86, 6.6], [9.13, 9.13, 0.61], [11.06, 10.4, 11.6], [10.48, 4.28, 11.36], [2.85, 2.12, 9.77], [11.02, 5.06, 8.92], [0.94, 11.1, 0.74], [5.3, 1.69, 8.69], [2.62, 6.21, 0.85], [4.86, 2.6, 4.25], [2.75, 4.25, 11.48], [0.94, 0.51, 5.92], [10.12, 7.19, 7.73], [3.43, 0.2, 4.85], [4.42, 8.11, 5.03], [7.96, 1.27, 7.63], [0.14, 7.1, 8.9]], "Zr": [[8.06, 2.31, 4.78], [1.03, 11.88, 10.32], [4.84, 7.21, 2.23], [9.79, 6.16, 0.97], [7.76, 5.44, 10.93], [3.15, 12.15, 7.82], [8.59, 11.87, 0.02], [3.63, 10.37, 2.89], [6.36, 5.35, 4.15], [10.45, 7.46, 10.86], [12.21, 8.45, 6.12], [9.23, 1.16, 2.4], [10.32, 2.29, 9.28], [5.38, 2.94, 11.59], [2.84, 7.09, 10.04], [5.78, 7.84, 9.65], [6.14, 3.64, 6.67], [11.44, 11.08, 4.87], [11.18, 3.82, 3.91], [5.75, 0.39, 0.5], [3.34, 5.22, 4.67], [0.27, 5.98, 11.77], [6.3, 11.27, 8.3], [4.2, 4.06, 1.82], [0.32, 2.82, 11.15], [7.68, 5.9, 7.96], [9.92, 11.92, 9.29], [9.56, 3.85, 6.77], [6.31, 10.51, 11.18], [4.7, 4.63, 9.16], [2.27, 7.05, 6.86], [0.01, 6.49, 2.67], [3.11, 2.65, 6.8], [6.94, 8.49, 6.68], [1.22, 3.93, 1.49], [6.21, 12.43, 3.44], [8.56, 9.15, 9.71], [11.11, 0.76, 12.08], [9.59, 9.74, 6.82], [10.29, 8.52, 3.44], [6.22, 9.86, 1.39], [1.36, 4.46, 8.75], [9.2, 6.29, 4.99], [8.15, 11.78, 5.57], [2.09, 10.2, 5.6], [2.49, 1.29, 0.05], [11.01, 11.25, 1.9], [12.37, 5.54, 6.1], [8.39, 2.72, 12.43], [1.67, 2.54, 4.06]]}}, "density": {"method": "The volume that VASP's r²SCAN gave after the learned potential's quench.", "known_error": "Against 31 measured amorphous metals it was 3% high on average, and its root-mean-square error in a change was 9%.", "g_per_cm3": 11.6}, "resistivity": {"method": "Calculated by the Kubo–Greenwood formula, in r²SCAN without spin, by our plane-wave PAW DFT code, at 500 eV on a shifted 3×3×3 mesh. The formula's delta function is broadened to a half-width of 0.1 eV at 1/e of its height. The conductivity is averaged over the axes. The structure is VASP's relaxed one, with no thermal motion, so the temperature enters only by the Fermi function. Spin–orbit coupling, localisation beyond the cell, and a real sample's impurities, voids and surfaces are left out.", "known_error": "It narrowly missed our bar on 93 measured amorphous metals with under 40% of Mn, Fe and Co. It was about 10% low on average, and the root-mean-square error of the logarithm was 26% (32% among films), against 53% for one constant. By a split made afterwards, the 71 that are based on transition metals give 21% against 28%, with 83% of clearly different pairs in the right order, where our bar is 85%. All ten that measure over 300 µΩ cm came out at 0.4 to 0.7 of that. Only one of the 93 held nitrogen, and none was a boride or phosphide of an early transition metal.", "at_300_k_microohm_cm": 155.0, "at_other_broadenings_microohm_cm": {"0.05 eV": 158.0, "0.2 eV": 146.0, "0.4 eV": 138.0}, "notes_on_the_results": {"cautions": ["Among the checked alloys that were calculated at 100 to 200 µΩ cm, one constant did as well as this method (22%), so a small difference from another such alloy may not be real."]}}, "density_of_states": {"method": "Our sums over the same levels, in r²SCAN without spin, by our plane-wave PAW DFT code, each broadened by exp(−x²/s²) with s = 0.15 eV, and counting both spins.", "known_error": "It wasn't checked against measurements. A measured Sommerfeld coefficient is larger than the bare one, by the electrons' coupling to vibrations and spins.", "at_the_fermi_level_per_ev_and_atom": 0.84}, "run_times": ["r²SCAN ground state and Kubo–Greenwood sums in our DFT code (100 atoms): 423 s on 16 vCPUs (AMD EPYC)."]}